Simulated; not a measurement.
{"formula": "Rb2SnW3O12", "space_group": "C2", "property": "relaxed structure and formation energy", "method": {"name": "r²SCAN", "program": "our DFT code", "known_error": "On oxides and halides in our tests, it missed measured formation enthalpies by 0.07 eV per atom and volumes by 1% on average. Its competing phases and elements may have used any of our builds. Put on one zero, their energies agreed within 0.13 meV per atom in nine of ten, but about one magnetic run in fifty ended in another state."}, "notes": ["A learned potential took the relaxation's first steps, and DFT finished it. No distortion of lower symmetry was looked for, except any that an order of spins or orbitals brings, so the crystal may be unstable against one.", "The values with spin–orbit coupling rest on a further run, with no atom moved. All the others leave it out. In our tests on six compounds, our DFT code and VASP differed by 0.01 eV per atom on average in the coupling's effect on the formation energy.", "The hull is built from a list of measured and predicted phases of these elements, in the same method. Most of those were relaxed by a learned potential and then loosely by DFT, which in a few left the potential's cell as it was.", "In our tests the cohesive energies of 22 transition metals missed by 0.4 eV per atom on average, and a compound carries its elements' errors in proportion.", "A label such as W1 counts that element's sites, in the structure's order.", "Our list of phases has no other structure of this formula, so none was compared.", "In a wide-gap oxide of Ti, V, Nb, Ta, Mo or W, the gap in r²SCAN is typically 0 to 15% below the measured edge of absorption, by our tests."], "structure": {"cell": {"a": 12.47, "b": 7.462, "c": 7.269, "beta": 124.11}, "sites": [["Rb", "4c", 0.1359, 0, 0.382], ["Sn", "2a", 0, 0.4358, 0], ["W", "2b", 0, 0.4799, 0.5], ["W", "4c", 0.2484, 0.2257, 0.9803], ["O", "4c", 0.0671, 0.4354, 0.3297], ["O", "4c", 0.1231, 0.6362, 0.6906], ["O", "4c", 0.1273, 0.2683, 0.6896], ["O", "4c", 0.1306, 0.6317, 0.0653], ["O", "4c", 0.1324, 0.2407, 0.0671], ["O", "4c", 0.1876, 0.948, 0.9395]], "relaxed_in": "r²SCAN", "before_relaxation": {"source": "a guess, made by putting other elements into another crystal's structure, and relaxing or resizing it with learned potentials", "space_group": "C2", "cell": {"a": 12.485, "b": 7.445, "c": 7.269, "beta": 123.8}, "sites": [["Rb", "4c", 0.1369, 0, 0.3837], ["Sn", "2a", 0, 0.4283, 0], ["W", "2b", 0, 0.4757, 0.5], ["W", "4c", 0.2465, 0.217, 0.9767], ["O", "4c", 0.0671, 0.4282, 0.3298], ["O", "4c", 0.1228, 0.6301, 0.6895], ["O", "4c", 0.1261, 0.2585, 0.6885], ["O", "4c", 0.1309, 0.6244, 0.0664], ["O", "4c", 0.1322, 0.2324, 0.0672], ["O", "4c", 0.1893, 0.9394, 0.9416]]}}, "values": {"formation_energy_eV_per_atom": -2.297, "energy_above_hull_meV_per_atom": 0, "cohesive_energy_eV_per_atom": 5.78, "band_gap_eV": 3.4, "gap_is_direct": false, "least_direct_gap_eV": 3.43, "density_g_per_cm3": 6.13, "volume_Å3_per_atom": 15.56, "magnetic_order": "none", "formation_energy_with_spin_orbit_eV_per_atom": -2.286, "band_gap_with_spin_orbit_eV": 3.34, "least_direct_gap_with_spin_orbit_eV": 3.35, "dimensions_of_bonding": 3, "is_polar": true, "nearest_neighbours_Å": {"W–O": 1.79, "Sn–O": 2.04, "Rb–O": 2.89}, "neighbours": {"Rb": "14 O at 2.89 to 3.75 Å [1 more O at 3.89 Å]", "Sn": "6 O (4 at 2.04 and 2 at 2.05 Å) [SnO₆ octahedron]", "W1 and W2": "6 O (4 at 1.79 to 1.88 and 2 at 2.11 to 2.17 Å) [WO₆ octahedron, uneven bonds, angles 80 to 99°]", "O1": "1 W at 1.87 Å, 1 Sn at 2.05 Å (W–O–Sn 137°) and 2 Rb at 3.10 and 3.33 Å", "O2": "2 W at 1.80 and 2.11 Å (149° apart) and 2 Rb at 3.48 and 3.58 Å", "O3 and O6": "2 W (1 at 1.79 to 1.81 and 1 at 2.11 to 2.17 Å) (136 to 142° apart) and 1 Rb at 3.05 to 3.36 Å", "O4": "1 W at 1.86 Å, 1 Sn at 2.04 Å (W–O–Sn 149°) and 2 Rb at 3.53 and 3.56 Å", "O5": "1 W at 1.88 Å, 1 Sn at 2.04 Å (W–O–Sn 129°) and 2 Rb at 2.89 and 3.58 Å"}, "shortest_distances_of_other_pairs_Å": {"Sn–W": 3.54, "W–W": 3.64, "Rb–Sn": 3.98}, "lowest_mixture_of_other_formulas": [{"formula": "Rb2W4O13", "space_group": "P1", "share_of_atoms": 0.528, "formation_energy_eV_per_atom": -2.375, "structure_is_by_analogy": true}, {"formula": "Rb2W2O7", "space_group": "P2_1/c", "share_of_atoms": 0.306, "formation_energy_eV_per_atom": -2.39, "structure_is_from": "the Materials Project"}, {"formula": "SnO2", "space_group": "P4_2/mnm", "share_of_atoms": 0.167, "formation_energy_eV_per_atom": -1.869, "structure_is_from": "the Materials Project"}], "energy_above_that_mixture_meV_per_atom": -2}, "notes_on_the_results": {"notes": ["Through its 6 O, Sn shares corners with 6 W. Through its 6 O, each W shares corners with 2 Sn and 4 W (W–O–W 136 to 149°). That count leaves out Rb.", "The formation energy is relative to bcc Rb, grey Sn, bcc W and O₂ molecules.", "The relaxed crystal is itself among the listed phases, one built by analogy with a form of Rb₂MnW₃O₁₂.", "No moments survive from a start with parallel spins.", "The band gap is indirect, from a point near k = (0.82, 0.21, −0.21) to the zone-boundary point k = (1, 0, 0). The least direct gap lies at the zone-boundary point k = (1, 0, 0). Here k is in the reciprocal axes of the conventional cell."]}, "run_times": {"relaxation_and_ground_state": ["The learned potential PET-MAD, first guess at the structure, which DFT may not use (18 atoms): 11 s on 4 vCPUs (Intel Xeon).", "Our DFT code, r²SCAN single point, 2 runs (18 atoms): 14 s (36 k-points, spin-polarised) and 16 s (24 k-points) on 4 vCPUs.", "Our DFT code, r²SCAN single point (18 atoms, 5×5×5 k-mesh): 10 s on 16 vCPUs (AMD EPYC).", "Our DFT code, r²SCAN relaxation (18 atoms, 36 k-points, 7 steps): 12 s on 16 vCPUs (AMD EPYC).", "Our DFT code, r²SCAN single point with band energies, 2 runs (18 atoms, 36 k-points): 11 s (bands at 79 k-points) and 26 s (bands at 37 k-points) on 16 vCPUs.", "Our DFT code, r²SCAN single point with band energies (18 atoms, 36 k-points, bands at 15 k-points): 13 s on 4 vCPUs (AMD EPYC).", "Our DFT code, r²SCAN+SOC single point with band energies (18 atoms, 24 k-points, bands at 12 k-points): 14 s on 16 vCPUs (AMD EPYC).", "Together these used 23 vCPU-minutes."]}}